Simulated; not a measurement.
{"formula": "NaZnP", "space_group": "P4/nmm", "property": "Seebeck coefficient against doping and temperature", "of": {"carriers": "electrons"}, "method": {"name": "Boltzmann equation at a constant relaxation time, on r²SCAN's bands with spin–orbit coupling", "program": "The DFT code and BoltzTraP2 26.3.1", "known_error": "In our only tests with gaps over 1 eV in r²SCAN, on three oxides and TiCoSb, whose gaps reach 2.2 eV, it fell short of all 14 measured coefficients, typically by a third."}, "notes": ["BoltzTraP2 interpolated the bands from 489 k-points that symmetry leaves distinct, and misses further points near the edges by about 1 meV.", "Each mass is that of one parabolic band with as many electrons and the same conductivity or Seebeck coefficient.", "While one sign of carrier conducts, the coefficient depends on how the relaxation time changes with energy, and not on its length. The second set of values has scattering in proportion to the density of states, which in doped crystals missed measurements by more, nearly always falling short, and sometimes had the wrong sign.", "Doping only moves the Fermi level in the static crystal's bands, which is crude at 10²¹ per cm³. Phonon drag and polarons are left out, and whether the crystal can be so doped or so heated isn't calculated.", "The remaining notes are on the crystal's structure and ground state.", "A real form can lie above another if it is made at high pressure or temperature. DFT can also misrank two forms, as r²SCAN puts rutile above anatase, and hcp Co above bcc.", "The gap in r²SCAN is typically 20 to 30% too narrow, by our tests."], "caution": "Some of these results are doubtful; see the notes after them.", "values": {"net_doping_per_cm3": [1e+18, 1e+19, 1e+20, 1e+21], "seebeck_coefficient_microvolt_per_K": {"300 K": [-410, -221, -73, null], "600 K": [-501, -305, -125, null], "900 K": [-547, -354, -167, null]}, "seebeck_coefficient_with_scattering_by_density_of_states_microvolt_per_K": {"300 K": [-350, -166, -55, null], "600 K": [-450, -257, -96, null], "900 K": [-503, -308, -127, null]}, "seebeck_coefficient_by_axis_microvolt_per_K": {"a": {"300 K": [-411, -222, -74, null], "600 K": [-502, -306, -126, null], "900 K": [-547, -354, -166, null]}, "c": {"300 K": [-380, -187, -26, null], "600 K": [-450, -253, -79, null], "900 K": [-532, -348, -215, null]}}, "conductivity_over_relaxation_time_1e18_per_ohm_m_s": {"300 K": [0.1, 1.0, 9.2, null], "600 K": [0.095, 0.94, 8.8, null], "900 K": [0.089, 0.88, 8.3, null]}, "conductivity_over_relaxation_time_by_axis_1e18_per_ohm_m_s": {"a": {"300 K": [0.15, 1.5, 14, null], "600 K": [0.14, 1.4, 13, null], "900 K": [0.13, 1.3, 12, null]}, "c": {"300 K": [0.0062, 0.058, 0.28, null], "600 K": [0.0041, 0.039, 0.24, null], "900 K": [0.0032, 0.031, 0.25, null]}}, "undoped_seebeck_coefficient_microvolt_per_K": {"600 K": -264, "900 K": -157}, "undoped_seebeck_coefficient_with_scattering_by_density_of_states_microvolt_per_K": {"600 K": -921, "900 K": -630}, "undoped_seebeck_coefficient_by_axis_microvolt_per_K": {"a": {"600 K": -280, "900 K": -164}, "c": {"600 K": 362, "900 K": 224}}, "undoped_conductivity_over_relaxation_time_1e18_per_ohm_m_s": {"600 K": 9.4e-05, "900 K": 0.0085}, "undoped_conductivity_over_relaxation_time_by_axis_1e18_per_ohm_m_s": {"a": {"600 K": 0.00014, "900 K": 0.013}, "c": {"600 K": 7e-06, "900 K": 0.00048}}, "undoped_carriers_of_each_sign_per_cm3": {"600 K": 640000000000000.0, "900 K": 6.2e+16}, "fermi_level_above_the_conduction_band_bottom_eV": {"300 K": [-0.06, 0.01, 0.14, null], "600 K": [-0.17, -0.05, 0.12, null], "900 K": [-0.31, -0.13, 0.09, null]}, "conductivity_mass_in_electron_masses": {"300 K": [0.28, 0.28, 0.31, null], "600 K": [0.3, 0.3, 0.32, null], "900 K": [0.32, 0.32, 0.34, null]}, "seebeck_mass_in_electron_masses": {"300 K": [0.52, 0.53, 0.55, null], "600 K": [0.53, 0.53, 0.51, null], "900 K": [0.52, 0.52, 0.51, null]}, "highest_power_factor_over_relaxation_time_1e10_W_per_m_K2_s": {"300 K": 6.1, "600 K": 15, "900 K": 46}, "doping_at_that_power_factor_per_cm3": {"300 K": 4e+19, "600 K": 7e+20, "900 K": 9e+20}, "seebeck_coefficient_at_that_power_factor_microvolt_per_K": {"300 K": -125, "600 K": -56, "900 K": -92}, "with_a_coefficient_of_at_least_100_microvolt_per_K": {"highest_power_factor_over_relaxation_time_1e10_W_per_m_K2_s": {"600 K": 14, "900 K": 23}, "doping_at_that_power_factor_per_cm3": {"600 K": 7e+19, "900 K": 1e+20}, "seebeck_coefficient_at_that_power_factor_microvolt_per_K": {"600 K": -156, "900 K": -156}}, "gap_of_these_bands_eV": 1.2}, "structure": {"origin_choice": 2, "cell": {"a": 4.03, "c": 6.864}, "sites": [["Na", "2c", 0.25, 0.25, 0.3552], ["Zn", "2a", 0.75, 0.25, 0], ["P", "2c", 0.25, 0.25, 0.7886]], "relaxed_in": "r²SCAN", "starting_structure": "a calculated one from the Materials Project"}, "ground_state": {"method": "r²SCAN", "program": "dft", "energy_above_hull_meV_per_atom": 21, "magnetic_order": "none"}, "notes_on_the_results": {"notes": ["The bands have a gap of 1.20 eV, against a gap of 1.21 eV without spin–orbit coupling.", "Within 0.3 eV of their bottom, the conduction bands have minima at Γ (one valley).", "The undoped values hang on the gap, and the coefficient above all on the assumption that electrons and holes have the same relaxation time. At 600 and 900 K they hold only for a perfect crystal, since a real one's defects can outnumber so few carriers. At 600 K the coefficient can be tens of μV/K off, since the sums count no state over 18 kT from the Fermi level. At 300 K the gap is too wide for the sums to give them.", "A null Seebeck coefficient at one doping is where the Fermi level would lie over 0.5 eV beyond the gap, which wasn't calculated.", "The values without an axis are for grains of all orientations side by side. It can conduct under 5% as well along c as it does at best, so the coefficient there is of little use, and a few carriers of the other sign can set it.", "The highest power factor is sought among the dopings of 10¹⁷ to 10²¹ per cm³ that give the coefficient the carriers' own sign, and leave the Fermi level within 0.5 eV of the gap. At 600 and 900 K it is still rising at one of those limits. At 600 and 900 K its coefficient is under 100 μV/K in size, so the carriers' own conduction of heat would leave a poor thermoelectric.", "The remaining notes are on the crystal's structure and ground state.", "The crystal lies 21 meV per atom above another structure of this formula, one built by analogy with a form of KZnP, in space group P6_3/mmc."]}, "run_times": {"this_property": ["r²SCAN+SOC single point with band energies, 4 runs (6 atoms, 96 k-points): from 3 s (bands at 50 k-points) to 14 s (bands at 94 k-points) on 16 vCPUs, summing to 37 s.", "BoltzTraP2, band interpolation and Boltzmann transport (6 atoms, 7 bands, 489 irreducible k-points): 28 s on 4 vCPUs (AMD EPYC).", "BoltzTraP2, band interpolation and search for valleys (6 atoms, 7 bands, 489 irreducible k-points): 24 s on 4 vCPUs (AMD EPYC).", "Together these used 13 vCPU-minutes."]}}